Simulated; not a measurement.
{"series": "Permittivity and gap: rutile TiO₂, as a (hkl) film at −0.5% biaxial strain", "what_changes": "the film's plane", "about": "These values are gathered from the members' own records, and the series may have further members that aren't given here. A pair of members is compared in the methods that have both. The methods disagree on it if two put it in opposite orders, each by more than any stated margin, and it's otherwise too close to tell if one is within that margin. Signs are counted likewise. A percentage is null where the mean size is within the margin. Agreement between methods doesn't show that they're right.", "quantities": [{"quantity": "1000 over the static permittivity normal to the film", "methods_and_checks": ["DFT in VASP at 0 K, in small ordered cells, from structures that the learned potential PET-MAD proposed. Each functional has its own relaxations. A ferroelectric cell's permittivity is that of one frozen domain. So a dopant or strain that makes it more polar can lower it here, and yet raise it at room temperature, by bringing the Curie point nearer. No such permittivity has a check against measurements. Of the checks against measurements that bear on such cells, r²SCAN+rVV10 passed 1 and missed 3, as the members' records say. Undoped rutile TiO₂ is much too soft here. Its permittivity in r²SCAN+rVV10 is about 270 along a and 440 along c, against a measured 90 and 167 at room temperature, and 115 and 251 at 4 K (Samara and Peercy). So it probably turns polar too readily with strain or dopants. In PBEsol even the stress-free crystal distorts, by its vibration at (½, ½, ¼), which the real one doesn't."], "members": [{"member": "(001)", "note": "Its own record lists a doubt.", "r²SCAN+rVV10": 2.7, "PBEsol": 1.0, "LDA": 3.5}, {"member": "(100)", "note": "Its own record lists a doubt.", "r²SCAN+rVV10": 4.0, "PBEsol": 2.5, "LDA": 5.3}, {"member": "(101)", "note": "Its own record lists a doubt.", "r²SCAN+rVV10": 2.8, "PBEsol": 1.1, "LDA": 3.7}, {"member": "(110)", "note": "Its own record lists a doubt.", "r²SCAN+rVV10": 3.4, "PBEsol": 4.3, "LDA": 4.3}, {"member": "(111)", "note": "Its own record lists a doubt.", "r²SCAN+rVV10": 2.8, "PBEsol": 1.5, "LDA": 3.7}], "agreement": {"margin": 0.3, "all methods": {"on_each_member's_sign": {"agree": 5, "disagree": 0}, "on_each_pair's_order": {"agree": 6, "disagree": 1, "too_close_to_tell": 3}}, "PBEsol against r²SCAN+rVV10": {"on_each_member's_sign": {"agree": 5, "disagree": 0}, "on_each_pair's_order": {"agree": 6, "disagree": 1, "too_close_to_tell": 3}, "mean_difference": -1.06, "mean_absolute_difference_as_percent_of_the_mean_size": 45.2, "mean_absolute_difference_in_changes_between_members_as_percent_of_their_mean_size": 175.0}, "LDA against r²SCAN+rVV10": {"on_each_member's_sign": {"agree": 5, "disagree": 0}, "on_each_pair's_order": {"agree": 7, "disagree": 0, "too_close_to_tell": 3}, "mean_difference": 0.96, "mean_absolute_difference_as_percent_of_the_mean_size": 30.6, "mean_absolute_difference_in_changes_between_members_as_percent_of_their_mean_size": 31.3}}}, {"quantity": "1000 over the mean static permittivity", "methods_and_checks": ["DFT in VASP at 0 K, in small ordered cells, from structures that the learned potential PET-MAD proposed. Each functional has its own relaxations. A ferroelectric cell's permittivity is that of one frozen domain. So a dopant or strain that makes it more polar can lower it here, and yet raise it at room temperature, by bringing the Curie point nearer. No such permittivity has a check against measurements. Of the checks against measurements that bear on such cells, r²SCAN+rVV10 passed 1 and missed 3, as the members' records say. Undoped rutile TiO₂ is much too soft here. Its permittivity in r²SCAN+rVV10 is about 270 along a and 440 along c, against a measured 90 and 167 at room temperature, and 115 and 251 at 4 K (Samara and Peercy). So it probably turns polar too readily with strain or dopants. In PBEsol even the stress-free crystal distorts, by its vibration at (½, ½, ¼), which the real one doesn't."], "members": [{"member": "(001)", "note": "Its own record lists a doubt.", "r²SCAN+rVV10": 3.7, "PBEsol": 1.8, "LDA": 4.7}, {"member": "(100)", "note": "Its own record lists a doubt.", "r²SCAN+rVV10": 3.8, "PBEsol": 2.0, "LDA": 4.8}, {"member": "(101)", "note": "Its own record lists a doubt.", "r²SCAN+rVV10": 3.7, "PBEsol": 1.8, "LDA": 4.7}, {"member": "(110)", "note": "Its own record lists a doubt.", "r²SCAN+rVV10": 4.1, "PBEsol": 3.5, "LDA": 4.9}, {"member": "(111)", "note": "Its own record lists a doubt.", "r²SCAN+rVV10": 3.7, "PBEsol": 2.3, "LDA": 4.7}], "agreement": {"margin": 0.3, "all methods": {"on_each_member's_sign": {"agree": 5, "disagree": 0}, "on_each_pair's_order": {"agree": 0, "disagree": 0, "too_close_to_tell": 10}}, "PBEsol against r²SCAN+rVV10": {"on_each_member's_sign": {"agree": 5, "disagree": 0}, "on_each_pair's_order": {"agree": 3, "disagree": 0, "too_close_to_tell": 7}, "mean_difference": -1.52, "mean_absolute_difference_as_percent_of_the_mean_size": 40.0, "mean_absolute_difference_in_changes_between_members_as_percent_of_their_mean_size": null}, "LDA against r²SCAN+rVV10": {"on_each_member's_sign": {"agree": 5, "disagree": 0}, "on_each_pair's_order": {"agree": 0, "disagree": 0, "too_close_to_tell": 10}, "mean_difference": 0.96, "mean_absolute_difference_as_percent_of_the_mean_size": 25.3, "mean_absolute_difference_in_changes_between_members_as_percent_of_their_mean_size": null}}}, {"quantity": "the permittivity between fields of ±1 MV/cm normal to the film", "methods_and_checks": ["DFT in VASP at 0 K, in small ordered cells, from structures that the learned potential PET-MAD proposed. Each functional has its own relaxations. Of the checks against measurements that bear on such cells, r²SCAN+rVV10 passed none and missed 1, as the members' records say."], "members": [{"member": "(001)", "note": "Its own record lists a doubt.", "r²SCAN+rVV10": 283.0, "PBEsol": 385.0, "LDA": 248.0}, {"member": "(100)", "note": "Its own record lists a doubt.", "r²SCAN+rVV10": 205.0, "PBEsol": 254.0, "LDA": 170.0}, {"member": "(101)", "note": "Its own record lists a doubt.", "r²SCAN+rVV10": 261.0, "PBEsol": 346.0, "LDA": 228.0}, {"member": "(110)", "note": "Its own record lists a doubt.", "r²SCAN+rVV10": 211.0, "PBEsol": 254.0, "LDA": 178.0}, {"member": "(111)", "note": "Its own record lists a doubt.", "r²SCAN+rVV10": 250.0, "PBEsol": 324.0, "LDA": 216.0}], "agreement": {"margin": 7.4, "all methods": {"on_each_member's_sign": {"agree": 5, "disagree": 0}, "on_each_pair's_order": {"agree": 9, "disagree": 0, "too_close_to_tell": 1}}, "PBEsol against r²SCAN+rVV10": {"on_each_member's_sign": {"agree": 5, "disagree": 0}, "on_each_pair's_order": {"agree": 9, "disagree": 0, "too_close_to_tell": 1}, "mean_difference": 70.6, "mean_absolute_difference_as_percent_of_the_mean_size": 29.2, "mean_absolute_difference_in_changes_between_members_as_percent_of_their_mean_size": 74.8}, "LDA against r²SCAN+rVV10": {"on_each_member's_sign": {"agree": 5, "disagree": 0}, "on_each_pair's_order": {"agree": 9, "disagree": 0, "too_close_to_tell": 1}, "mean_difference": -34.0, "mean_absolute_difference_as_percent_of_the_mean_size": 14.0, "mean_absolute_difference_in_changes_between_members_as_percent_of_their_mean_size": 2.9}}}, {"quantity": "the gap, in eV", "methods_and_checks": ["DFT in VASP at 0 K, in small ordered cells, from structures that the learned potential PET-MAD proposed. Each functional has its own relaxations, but for the hybrids and any G₀W₀, which are on the r²SCAN+rVV10 structures. Of the checks against measurements that bear on such cells, HSE06 passed 1 and missed none, as the members' records say."], "members": [{"member": "(001)", "note": "Its own record lists a doubt.", "r²SCAN+rVV10": 2.21, "PBEsol": 1.85, "LDA": 1.84, "HSE06": 3.41, "dielectric-dependent hybrid": 3.0}, {"member": "(100)", "note": "Its own record lists a doubt.", "r²SCAN+rVV10": 2.23, "PBEsol": 1.88, "LDA": 1.86, "HSE06": 3.42, "dielectric-dependent hybrid": 3.02}, {"member": "(101)", "note": "Its own record lists a doubt.", "r²SCAN+rVV10": 2.21, "PBEsol": 1.86, "LDA": 1.84, "HSE06": 3.41, "dielectric-dependent hybrid": 3.01, "G₀W₀": 3.55}, {"member": "(110)", "note": "Its own record lists a doubt.", "r²SCAN+rVV10": 2.23, "PBEsol": 1.88, "LDA": 1.85, "HSE06": 3.42, "dielectric-dependent hybrid": 3.02}, {"member": "(111)", "note": "Its own record lists a doubt.", "r²SCAN+rVV10": 2.21, "PBEsol": 1.86, "LDA": 1.84, "HSE06": 3.41, "dielectric-dependent hybrid": 3.01}], "agreement": {"margin": 0.02, "all methods": {"on_each_member's_sign": {"agree": 5, "disagree": 0}, "on_each_pair's_order": {"agree": 0, "disagree": 0, "too_close_to_tell": 10}}, "PBEsol against r²SCAN+rVV10": {"on_each_member's_sign": {"agree": 5, "disagree": 0}, "on_each_pair's_order": {"agree": 0, "disagree": 0, "too_close_to_tell": 10}, "mean_difference": -0.352, "mean_absolute_difference_as_percent_of_the_mean_size": 15.9, "mean_absolute_difference_in_changes_between_members_as_percent_of_their_mean_size": null}, "LDA against r²SCAN+rVV10": {"on_each_member's_sign": {"agree": 5, "disagree": 0}, "on_each_pair's_order": {"agree": 0, "disagree": 0, "too_close_to_tell": 10}, "mean_difference": -0.372, "mean_absolute_difference_as_percent_of_the_mean_size": 16.8, "mean_absolute_difference_in_changes_between_members_as_percent_of_their_mean_size": null}, "HSE06 against r²SCAN+rVV10": {"on_each_member's_sign": {"agree": 5, "disagree": 0}, "on_each_pair's_order": {"agree": 0, "disagree": 0, "too_close_to_tell": 10}, "mean_difference": 1.2, "mean_absolute_difference_as_percent_of_the_mean_size": 53.9, "mean_absolute_difference_in_changes_between_members_as_percent_of_their_mean_size": null}, "dielectric-dependent hybrid against r²SCAN+rVV10": {"on_each_member's_sign": {"agree": 5, "disagree": 0}, "on_each_pair's_order": {"agree": 0, "disagree": 0, "too_close_to_tell": 10}, "mean_difference": 0.794, "mean_absolute_difference_as_percent_of_the_mean_size": 35.8, "mean_absolute_difference_in_changes_between_members_as_percent_of_their_mean_size": null}}}]}